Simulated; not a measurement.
{"property": "core-level binding energies and their shifts (XPS)", "surface": "β-Si₃N₄(10-10) with 4.5 NH₂ and 4.5 NH per nm²", "species": "O (oxygen atom), adsorbed whole. It is bonded to 1 N and 1 Si of the surface. Within the slab 1 Si–N bond opened.", "structure_from": "r²SCAN+rVV10 in our DFT code relaxed it, after a search with a learned potential. It's the lowest structure found in which the adsorbate stays whole, but the search also met a lower product of a reaction. In that functional it lies at -2.85 eV from the clean slab and the free adsorbate.", "series": ["Core levels after adsorption of single atoms on β-Si₃N₄(10-10) with 4.5 NH₂ and 4.5 NH per nm², changing the element", "Core levels after adsorption of OHx on β-Si₃N₄(10-10) with 4.5 NH₂ and 4.5 NH per nm², changing the number of H", "Core levels after adsorption of O on NHx-ended silicon nitride, changing its form and face"], "slab": "The slab was cut from the bulk crystal, with six planes of Si. Its lowest layers are held at the bulk's places, and their cut bonds are capped with H. Its top was annealed with the learned potential PET-MAD-S 1.6, and r²SCAN+rVV10 then chose among several forms. Here its cell has 36 Si, 54 N, 30 H and O in all, on 1.32 nm², which makes 0.76 of the added species per nm².", "definition": "A binding energy is the energy that takes one electron out of that atom's core shell, with the other electrons relaxed and the nuclei held, as in the main line of an X-ray photoelectron spectrum (XPS). It counts from the clean face's vacuum level, with the substrate's own lines held where they are on the clean face, as spectra are aligned in practice. A measured spectrum counts from the sample's Fermi level, and so lies several eV lower, so it's the distances between the lines here, the substrate's included, that compare with one. A shift is this line less the other, so that a positive one is a higher binding energy. Its initial-state part is the change in the depth of the shell's Kohn–Sham level without a hole, and its final-state part is the rest, which is negative where the hole is better screened. Satellites, multiplets and vibrations are left out.", "method": "Plane-wave PAW DFT in VASP 6.6.1, in r²SCAN, HSE06 and PBEsol, all on that one structure, with a cutoff of 450 eV, real-space projectors, Gaussian smearing of 0.05 eV, the Γ point, and the Coulomb kernel cut off across the vacuum. The PAW files are Si_GW, N_GW, H and O. Each energy is the difference of two self-consistent total energies, with and without the hole (ΔSCF). The hole is spherical and has no spin, and the rest of the core is frozen. The runs have no spin. The electron leaves the slab. Our own classical correction turns the thin slab, with a hole in every cell, into a thick solid with one hole. It treats the hole as a charge in a layered dielectric (after Komsa and Pasquarello, Phys. Rev. Lett. 110, 095505, 2013), whose permittivity is the slab's own answer to a field in r²SCAN. With a hole the bands' fillings are held, with few or no empty bands, so VASP's warnings of too few bands and of their order are expected. The energy is minimised until a step gains under 3 meV, or for at most 16 steps (twice, if those still gain over 30), in PBEsol from the ground state's orbitals, and then in each other functional from the last one's. That aims at the state which grows out of the ground state, though where the hole pulls an empty level down, electrons can drift into it. Charges are Bader's, from critic2, and count the hole's own. They're only a rough guide to a shift, since a hole makes its atom's basin swell, and the border between two atoms of one element moves easily. So a species' gain of Bader electrons overstates what the hole draws from the slab, most of all where its atom is bonded to the surface. A bond here is a distance within about 0.4 Å of the sum of two covalent radii.", "scale": "The calculation gives only differences, so each functional is made to match one measured line of each element, which no shift depends on: O 1s at 539.9 eV in H2O gas (as given by Ozaki et al., 2016); N 1s at 405.52 eV in NH3 gas (as given by Jana and Herbert, 2023); Si 2p3/2 at 107.1 eV in SiH4 gas (our estimate from the 107.3 eV that Ozaki et al., 2016 give for Si 2p, which we take for the doublet's centre).", "known_errors": "Our lab check was on OH, water and small molecules on oxides, half of them on TiO₂. r²SCAN missed 14 measured shifts between two lines of one element in one sample by 0.30 eV on average, or 11% of their mean size (HSE06 by 0.31 eV and PBEsol by 0.29 eV), and by 1.1 at most, and had the right sign in 14 of the 14 of 0.2 eV or more. It missed 4 distances between lines of unlike elements by 0.34 eV on average, or 0.16% (HSE06 by 0.26 eV and PBEsol by 0.53 eV), and by 0.5 at most. That met our own marks. It had no case like this one, with such a species on this sort of substrate, so these values' errors may be larger. On the molecules by which we chose the PAW files, r²SCAN's shifts differed on average from those of all-electron PySCF, whose whole core relaxes, by 0.03 eV for O (2%; 8 molecules; 0.05 eV in the final-state part alone), 0.04 eV for N (1%; 8 molecules; 0.02 eV in the final-state part alone) and 0.18 eV for Si (7%; 6 molecules; 0.11 eV in the final-state part alone). In tests on a few insulators and semiconductors, a line moved by 0.03 eV on average and 0.16 at most with the holes twice as far apart, at the same coverage (21 holes, in PBEsol); by 0.03 eV on average and 0.10 at most with a thicker slab (9 holes, in PBEsol); by 0.01 eV on average and 0.08 at most with a finer k-mesh (15 holes, in PBEsol); by 0.03 eV on average and 0.13 at most with a cutoff of 600 eV and exact projectors (9 holes, in r²SCAN). Between our thin slabs of one compound, the distance of the substrate's own lines from each other varies by up to about 0.4 eV (0.7 in SrTiO₃). No shift of a surface species from a free molecule was checked against measurements, and such a one also has the error of the face's vacuum level. The lines are for this coverage, and include the field of the species in the other cells. In three PBEsol tests outside metals, a quarter of the coverage moved a line by 0.14 to 0.37 eV, or 14 to 27% of the species' change to the vacuum level. A line also depends on its structure: bonds 0.02 Å shorter moved one molecule's Hf 4f by 0.22 eV.", "substrate": {"about": "Its own lines are of a hole on one atom near the clean slab's middle, which is only 4 Å under its outermost atoms, moved by their initial-state shifts to the mean of that element's atoms there.", "binding_energy_eV": {"Si 2p3/2": {"r²SCAN": 105.57, "HSE06": 105.59, "PBEsol": 105.45}, "N 1s": {"r²SCAN": 401.35, "HSE06": 401.4, "PBEsol": 401.47}}, "electronic_permittivity_in_the_slab's_middle_in_r²SCAN": 3.7, "change_of_the_vacuum_level_from_the_clean_face's_in_r²SCAN_eV": -0.07}, "lines": [{"line": "O 1s", "atom": "O1", "which_is": "O, bonded to N and Si of the surface", "atoms_like_it_with_itself": 1, "bond_lengths_ang": {"surface N": [1.49], "surface Si": [1.68]}, "height_over_the_clean_face's_outermost_heavy_atom_ang": -1.1, "doubt": "Its energy was slow to settle, probably as electrons drifted into a level that the hole pulls down. So every functional's value may include some or all of that transfer, and a measured line may be split, or lie higher. ", "binding_energy_eV": {"r²SCAN": 536.43, "HSE06": 536.47, "PBEsol": 536.48}, "shifts": [{"from": "free H2O's O bonded to 2 H", "eV": {"r²SCAN": -3.47, "HSE06": -3.43, "PBEsol": -3.42}, "initial-state_part_in_r²SCAN_eV": 0.17, "final-state_part_in_r²SCAN_eV": -3.64}], "in_r²SCAN": {"bader_charge_without_and_with_the_hole_e": [-1.01, -0.6], "species'_gain_of_bader_electrons_with_the_hole": 0.59, "correction_for_the_hole's_images_already_included_eV": 2.05}}, {"line": "N 1s", "atom": "N2", "which_is": "surface N bonded to 2 Si, and to O of the species", "atoms_like_it_with_itself": 1, "bond_lengths_ang": {"Si": [1.74, 1.74], "species O": [1.49]}, "height_over_the_clean_face's_outermost_heavy_atom_ang": -2.5, "binding_energy_eV": {"r²SCAN": 402.85, "HSE06": 402.99, "PBEsol": 402.96}, "shifts": [{"from": "the substrate's own line", "eV": {"r²SCAN": 1.51, "HSE06": 1.59, "PBEsol": 1.48}, "initial-state_part_in_r²SCAN_eV": 1.36, "final-state_part_in_r²SCAN_eV": 0.15}], "in_r²SCAN": {"bader_charge_without_and_with_the_hole_e": [-1.38, -1.09], "correction_for_the_hole's_images_already_included_eV": 2.03}}, {"line": "Si 2p3/2", "atom": "Si3", "which_is": "surface Si bonded to 3 N, and to O of the species", "atoms_like_it_with_itself": 1, "bond_lengths_ang": {"N": [1.71, 1.73, 1.73], "species O": [1.68]}, "height_over_the_clean_face's_outermost_heavy_atom_ang": -1.3, "binding_energy_eV": {"r²SCAN": 105.88, "HSE06": 105.9, "PBEsol": 105.74}, "shifts": [{"from": "the substrate's own line", "eV": {"r²SCAN": 0.31, "HSE06": 0.31, "PBEsol": 0.29}, "initial-state_part_in_r²SCAN_eV": 0.1, "final-state_part_in_r²SCAN_eV": 0.21}], "in_r²SCAN": {"bader_charge_without_and_with_the_hole_e": [3.1, 3.12], "correction_for_the_hole's_images_already_included_eV": 2.11}}], "agreement_of_the_functionals": {"shifts_whose_sign_they_agree_on": 3, "shifts_whose_sign_they_disagree_on": 0, "their_mean_span": "0.06 eV, or 4% of the shifts' mean size"}, "clean_face's_top_atoms'_binding_energies_in_r²SCAN_eV": ["N bonded to 2 H and Si, 0.0 Å deep: 402.44", "Si bonded to 4 N, 1.7 Å deep: 105.68", "N bonded to H and 2 Si, 2.2 Å deep: 401.51", "N bonded to 3 Si, 2.4 Å deep: 401.51", "Si bonded to 4 N, 2.9 Å deep: 105.57", "Si bonded to 4 N, 3.2 Å deep: 105.54"], "structure": {"about": "In Å, with z along the outward normal. The atoms with lines are numbered, and the rest of the species and the slab's nearest atoms follow.", "cell_ang": [[11.558, 0.0, 0.0], [-1.572, 11.451, 0.0], [0.0, 0.0, 20.0]], "atoms": ["O1 0.00 0.00 0.00", "N2 -0.31 -0.27 -1.43", "Si3 1.08 1.27 -0.18", "N 1.57 1.81 1.37", "N 0.27 2.54 -1.04", "N 2.47 0.65 -1.01", "Si 0.26 -1.86 -1.81", "Si -1.98 0.09 -1.79", "H 0.83 1.96 2.05", "H 2.36 1.36 1.79", "H 1.82 -1.27 1.44", "N 0.12 -1.96 -3.52", "N -2.06 -0.05 -3.51", "N -0.77 -3.05 -1.13", "N -3.00 -1.12 -1.13", "H -2.60 -1.58 -0.32", "N 1.90 -2.14 -1.34", "N -2.48 1.67 -1.29", "Si -1.38 2.81 -0.59", "Si 2.94 -0.97 -0.61", "Si 3.32 1.64 -2.14", "Si 1.13 3.54 -2.15", "N -1.36 2.58 1.12", "Si -0.98 -1.03 -4.46", "H 2.28 4.25 -0.25", "N 2.77 -1.27 1.09", "H -0.86 3.31 1.60"]}, "run_times": ["the ground state of a slab in VASP, in PBEsol and then r²SCAN and then HSE06, with its answer to a field (121 atoms): 749 s on 16 vCPUs (AMD EPYC).", "a core hole of a slab in VASP, in PBEsol and then r²SCAN and then HSE06, 3 runs (121 atoms): 336 to 669 s each on 16 vCPUs (AMD EPYC, Intel Xeon)."]}